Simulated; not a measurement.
{"formula": "Ca2FeSbO6", "space_group": "P2_1/c", "property": "relaxed structure and formation energy", "method": {"name": "r²SCAN+U (U = 2.5 eV on Fe)", "program": "dft", "known_error": "On oxides and halides with a U in our tests, it missed measured formation enthalpies by 0.03 eV per atom and volumes by 1% on average. Its competing phases and elements may have used any of our builds. Put on one zero, their energies agreed within 0.13 meV per atom in nine of ten, but about one magnetic run in fifty ended in another state."}, "notes": ["A learned potential took the relaxation's first steps, and DFT finished it. No distortion of lower symmetry was looked for, except any that an order of spins or orbitals brings, so the crystal may be unstable against one.", "The values with spin–orbit coupling rest on a further run, with no atom moved and the spins started along c. All the others leave it out.", "The hull is built from a list of measured and predicted phases of these elements, in the same method. Most of those were relaxed by a learned potential and then loosely by DFT, which in a few left the potential's cell as it was.", "The energies of the metals with a U, and of O₂, F₂ and Cl₂, each have a shift that is fitted to measured formation enthalpies.", "A label such as O1 counts that element's sites, in the structure's order.", "The formation energy is relative to fcc Ca, Fe's fitted energy, rhombohedral Sb and O₂'s fitted energy.", "Its gap is called direct or indirect in the zone of the magnetic cell, which is twice as large as the crystal's primitive cell and folds its bands.", "In our tests on oxides, the gap in r²SCAN with a U missed measured ones by 0.5 eV on average, and was about as often too wide as too narrow.", "r²SCAN+U can choose the wrong magnetic order, or give one to a crystal that really has none."], "values": {"formation_energy_eV_per_atom": -2.472, "energy_above_hull_meV_per_atom": 0, "band_gap_eV": 2.55, "gap_is_direct": true, "least_direct_gap_eV": 2.55, "density_g_per_cm3": 5.03, "volume_Å3_per_atom": 11.68, "magnetic_order": "antiferromagnetic", "kind_of_order_is_decided_in_this_method": true, "net_moment_μB_per_formula_unit": 0.0, "formation_energy_with_spin_orbit_eV_per_atom": -2.468, "band_gap_with_spin_orbit_eV": 2.54, "dimensions_of_bonding": 3, "is_polar": false, "nearest_neighbours_Å": {"Sb–O": 1.98, "Fe–O": 2.02, "Ca–O": 2.33}, "neighbours": {"Ca": "8 O at 2.33 to 2.73 Å [2 more O at 3.17 to 3.26 Å]", "Fe": "6 O (2 at 2.02 and 4 at 2.03 Å) [FeO₆ octahedron]", "Sb": "6 O (2 at 1.98 and 4 at 1.99 Å) [SbO₆ octahedron]", "O1": "1 Sb at 1.99 Å, 1 Fe at 2.03 Å (Sb–O–Fe 151°) and 3 Ca (1 at 2.35, 1 at 2.59 and 1 at 2.71 Å)", "O2": "1 Sb at 1.99 Å, 1 Fe at 2.03 Å (Sb–O–Fe 150°) and 3 Ca (1 at 2.35, 1 at 2.59 and 1 at 2.73 Å)", "O3": "1 Sb at 1.98 Å, 1 Fe at 2.02 Å (Sb–O–Fe 150°) and 2 Ca at 2.33 and 2.41 Å"}, "shortest_distances_of_other_pairs_Å": {"Ca–Fe": 3.16, "Ca–Sb": 3.17, "Ca–Ca": 3.79, "Fe–Sb": 3.87}, "lowest_mixture_of_other_formulas": [{"formula": "Ca2Sb2O7", "space_group": "Imma", "share_of_atoms": 0.55, "formation_energy_eV_per_atom": -2.454, "structure_is_from": "the Materials Project"}, {"formula": "Ca2Fe2O5", "space_group": "Pnma", "share_of_atoms": 0.45, "formation_energy_eV_per_atom": -2.452, "structure_is_from": "the Materials Project"}], "energy_above_that_mixture_meV_per_atom": -19}, "structure": {"cell": {"a": 5.429, "b": 5.559, "c": 9.442, "beta": 124.93}, "sites": [["Ca", "4e", 0.2373, 0.0496, 0.7494], ["Fe", "2a", 0, 0, 0], ["Sb", "2d", 0.5, 0, 0.5], ["O", "4e", 0.1593, 0.2024, 0.4534], ["O", "4e", 0.2522, 0.7082, 0.4518], ["O", "4e", 0.3433, 0.0284, 0.2525]], "relaxed_in": "r²SCAN+U (U = 2.5 eV on Fe)", "before_relaxation": {"source": "a calculated one from the Materials Project", "space_group": "P2_1/c", "cell": {"a": 5.487, "b": 5.623, "c": 9.549, "beta": 124.9}, "sites": [["Ca", "4e", 0.2371, 0.0503, 0.7494], ["Fe", "2a", 0, 0, 0], ["Sb", "2d", 0.5, 0, 0.5], ["O", "4e", 0.1571, 0.2024, 0.4525], ["O", "4e", 0.2515, 0.707, 0.451], ["O", "4e", 0.3444, 0.0304, 0.2521]]}}, "notes_on_the_results": {"notes": ["Through its 8 O, Ca shares faces with 1 Fe and 1 Sb, edges with 4 Ca, 2 Fe and 2 Sb, and corners with 6 Ca, 1 Fe and 1 Sb. Through its 6 O, Fe shares faces with 2 Ca, edges with 4 Ca, and corners with 2 Ca and 6 Sb. Through its 6 O, Sb shares faces with 2 Ca, edges with 4 Ca, and corners with 2 Ca and 6 Fe.", "Another structure of this formula, one from the Materials Project in space group P2_1/m, lies 19 meV per atom above the crystal.", "The relaxed crystal is itself among the listed phases, one from the Materials Project, and the Materials Project or the COD lists a sample in its space group.", "Occupations of the d shells' natural orbitals, out of 1 for each spin, with U = 2.5 eV on Fe: Fe, majority 1.00 × 3, 0.99 × 2 and minority 0.24 × 2, 0.11, 0.10, 0.09."]}, "run_times": {"relaxation_and_ground_state": ["r²SCAN+U single point, 7 runs (20 atoms): from 9 s (36 k-points, light settings) to 19 s (48 k-points, spin-polarised, light settings) on 4 vCPUs (AMD EPYC), summing to 1.8 min.", "r²SCAN+U single point, 10 runs (spin-polarised): from 8 s (20 atoms, 36 k-points, light settings) to 44 s (40 atoms, 96 k-points) on 16 vCPUs (AMD EPYC), summing to 2.6 min.", "r²SCAN+U relaxation (20 atoms, 36 k-points, spin-polarised, 5 steps): 11 s on 16 vCPUs (AMD EPYC).", "r²SCAN+U single point with band energies, 3 runs (40 atoms, spin-polarised): from 21 s (16 k-points, bands at 10 k-points) to 88 s (96 k-points, bands at 68 k-points) on 16 vCPUs (AMD EPYC), summing to 2.5 min.", "r²SCAN+U+SOC single point with band energies (40 atoms, 16 k-points, bands at 10 k-points): 4.3 min on 16 vCPUs (AMD EPYC).", "Together these used 2.7 vCPU-hours."]}}